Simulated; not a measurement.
{"formula": "CrFe2Zn", "space_group": "Cmm2", "property": "orbital make-up of the electronic states", "method": {"name": "r²SCAN, with Löwdin's projections of the states", "program": "our DFT code", "known_error": "In our tests on 61 crystals, our DFT code and VASP agreed within 0.05 eV on a centre and 1 point on a share nine times in ten, but another choice of orbitals often changes a share by 10 to 60% of itself, and typically moves a centre by 0.1 eV, or by 0.3 for an early metal's d and 0.7 for a metal's p."}, "notes": ["Our DFT code projects the states on free atoms' orbitals, made orthogonal by Löwdin's method, and our own script averages over energy, so counts and shares are approximate.", "A shell's centre is the mean energy of the middle 80% of its filled states, over all its element's atoms, and its marks are the means around their 10% and 90% points. Its count includes its share of the bonds, so a formally empty shell has one too.", "In our tests against measurement (in arXiv:1505.05245 and arXiv:2007.11150), r²SCAN put the d states of Zn and Cd 1.6 to 3.2 eV too high.", "Energies are from the Fermi level, and states are counted down to −12 eV, or −17 for Cr 3d and Zn 3d. A shell may have gaps between its marks, so its centre is a mean and needn't be a level. Weight in a distant band can pull a mark far out, and the centre too.", "Densities of states are of both spins, and are converged to about 5%, except beside narrow peaks and in dips. Those at the Fermi level are averaged over about 0.1 eV, so beside a steep edge they take in its tail.", "The rest of the states lies in shells that aren't named, such as most elements' outer s, or in no orbital, as between the atoms. Most metals' empty p shells aren't projected on, so their neighbours' counts and shares take in part of that weight.", "The remaining notes are on the crystal's structure and ground state.", "r²SCAN puts the magnetic metals Cr, Fe and Co too low in energy beside many of their compounds, so one that has been made can seem unstable, most of all where that element is among its competing phases.", "r²SCAN can give a metal moments that are too large, or that the real one lacks, and can choose the wrong order."], "caution": "The crystal's structure or ground state is in some doubt; see the notes after the results.", "structure": {"cell": {"a": 2.956, "b": 3.962, "c": 8.192}, "sites": [["Cr", "2a", 0, 0, 0], ["Fe", "2a", 0, 0, 0.4838], ["Fe", "2b", 0, 0.5, 0.2412], ["Zn", "2b", 0, 0.5, 0.7403]], "relaxed_in": "r²SCAN", "starting_structure": "a calculated one from the Alexandria database"}, "values": {"filled_shells": {"Cr 3d": {"electrons_per_atom": 5.3, "centre_eV": -2.01, "lower_mark_eV": -4.1, "upper_mark_eV": -0.5}, "Fe 3d": {"electrons_per_atom": 6.8, "centre_eV": -2.6, "lower_mark_eV": -4.6, "upper_mark_eV": -0.9}, "Zn 3d": {"electrons_per_atom": 9.9, "centre_eV": -7.74, "lower_mark_eV": -8.4, "upper_mark_eV": -7.1}}, "states_at_the_fermi_level_per_eV_per_atom": 0.56, "mean_states_per_eV_per_atom_in_ranges_from_the_fermi_level": {"−1.5 to 0 eV": 0.97, "−0.3 to 0 eV": 0.58, "0 to 0.3 eV": 0.58, "0 to 1.5 eV": 0.81}, "shares_at_the_fermi_level_percent": {"Fe 3d": 41, "Cr 3d": 40, "Zn 3d": 1, "the rest": 18}, "states_at_the_fermi_level_per_eV_per_atom_of_its_element": {"Cr 3d": 0.9, "Fe 3d": 0.46, "Zn 3d": 0.014}}, "ground_state": {"method": "r²SCAN", "program": "our DFT code", "energy_above_hull_meV_per_atom": 201, "magnetic_order": "ferrimagnetic", "kind_of_order_is_decided_in_this_method": false}, "notes_on_the_results": {"notes": ["Within 1.5 eV of the Fermi level the density of states, per eV and atom and averaged over about 0.1 eV, is highest (1.34) at the lower end of that range. Within 1.5 eV of the Fermi level it is lowest (0.56) at −0.05 eV.", "The remaining notes are on the crystal's structure and ground state.", "The magnetic order is undecided, since the lowest states are too close to rank with confidence."]}, "run_times": {"this_property": ["Our DFT code, r²SCAN single point with density of states (4 atoms, 1,125 k-points, 6,272-point k-mesh for the density of states, spin-polarised): 64 s on 16 vCPUs (Intel Xeon)."]}}